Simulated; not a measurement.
{"formula": "Ti3Cu2Ga", "space_group": "P4/mmm", "property": "magnetic ground state among collinear orders", "method": {"name": "r²SCAN", "program": "dft", "known_error": "On metals with no moment on V to Ni or in an f shell in our tests, it told rightly whether a magnet has a net moment or is an antiferromagnet in 4 of 7, gave moments to 7 of 18 that have no magnetic order, and made weak magnets' moments several times too large. Its competing phases and elements may have used any of our builds. Put on one zero, their energies agreed within 0.13 meV per atom in nine of ten, but about one magnetic run in fifty ended in another state."}, "notes": ["The moments are spins alone, and a site's is that within a sphere whose radius is about 0.4 of its atom's shortest bond.", "A label such as Ti1 counts that element's sites, in the structure's order.", "r²SCAN can give a metal moments that are too large, or that the real one lacks, and can choose the wrong order."], "caution": "Some of these results are doubtful; see the notes after them.", "structure": {"cell": {"a": 2.793, "c": 11.297}, "sites": [["Ti", "1a", 0, 0, 0], ["Ti", "2g", 0, 0, 0.3245], ["Cu", "2h", 0.5, 0.5, 0.162], ["Ga", "1d", 0.5, 0.5, 0.5]], "relaxed_in": "r²SCAN", "starting_structure": "a calculated one from the Alexandria database"}, "values": {"magnetic_order": "antiferromagnetic", "kind_of_order_is_decided_in_this_method": false, "net_moment_μB_per_formula_unit": 0.0, "site_moments_μB": {"Ti1": [0.61, -0.61], "Ti2": [0.71, -0.71]}, "list_of_orders": [{"order": "the ground state's order (spins opposed in none of the Ti1–Ti1 pairs at 2.80 Å, all of the Ti1–Ti2 pairs at 3.66 Å, all of the Ti2–Ti2 pairs at 3.94 Å and none at 3.95 Å)", "energy_meV_per_magnetic_atom": -8.8}, {"order": "spins opposed in none of the Ti1–Ti1 pairs at 2.80 Å, half of the Ti1–Ti2 pairs at 3.66 Å, all of the Ti2–Ti2 pairs at 3.94 Å and none at 3.95 Å", "energy_meV_per_magnetic_atom": -8.2}, {"order": "spins opposed in none of the Ti1–Ti1 pairs at 2.80 Å, none of the Ti1–Ti2 pairs at 3.66 Å, all of the Ti2–Ti2 pairs at 3.94 Å and none at 3.95 Å", "energy_meV_per_magnetic_atom": -7.6}, {"order": "parallel spins", "energy_meV_per_magnetic_atom": 0}]}, "ground_state": {"method": "r²SCAN", "program": "dft", "energy_above_hull_meV_per_atom": 72}, "notes_on_the_results": {"notes": ["By their coarse meshes of k-points, the list's energies can be several meV off.", "The magnetic order is undecided, since the lowest states are too close to rank with confidence. One of them has a net moment of 0.8 μB per formula unit, and the values are for another. Spins are parallel out to 2.79 Å, and opposed in all of the Ti1–Ti2 pairs at 3.67 Å and in none of the Ti1–Ti1 pairs at 3.95 Å. The spins form alternating (001) layers, 3.7 to 4.0 Å apart.", "This is the lowest state found from 14 collinear starts. The list's distances and energies, per Ti, are from rougher runs with fewer k-points, on the structure relaxed from parallel spins. With the two compared states relaxed and with the full k-points, this state lies 9.2 meV per Ti below parallel spins. The list leaves out further states, from −4.9 up."]}}